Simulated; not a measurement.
{"formula": "ZrCrFe", "space_group": "Amm2", "property": "magnetic ground state among collinear orders", "method": {"name": "r²SCAN", "program": "dft", "known_error": "On metals of V to Ni other than oxides and halides in our tests, it told rightly whether a magnet has a net moment or is an antiferromagnet in 82 of 96, made strong magnets' net moments 14% too large on average, and gave moments to 13 of 22 that have no magnetic order. Its competing phases and elements may have used any of our builds. Put on one zero, their energies agreed within 0.13 meV per atom in nine of ten, but about one magnetic run in fifty ended in another state."}, "notes": ["The moments are spins alone, and a site's is that within a sphere whose radius is about 0.4 of its atom's shortest bond.", "A label such as Zr1 counts that element's sites, in the structure's order.", "The polarisation is averaged over about 0.1 eV.", "Moments that are too large can reverse the polarisation's sign, as they do in iron.", "r²SCAN puts the magnetic metals Cr, Fe and Co too low in energy beside many of their compounds, so one that has been made can seem unstable, most of all where that element is among its competing phases.", "In our tests r²SCAN made most magnetic metals' net moments too large, a few by over half. A weak moment can be several times too large, and even a large one may not be real."], "caution": "Some of these results are doubtful; see the notes after them.", "values": {"magnetic_order": "ferrimagnetic", "kind_of_order_is_decided_in_this_method": true, "net_moment_μB_per_formula_unit": 0.91, "magnetisation_T": 0.23, "site_moments_μB": {"Zr1": -0.08, "Zr2": -0.18, "Cr1": 2.47, "Cr2": -2.27, "Cr3": -2.44, "Fe1": 2.53, "Fe2": 2.65}, "spin_polarisation_at_fermi_level_percent": 30, "list_of_orders": [{"order": "the ground state's order (spins opposed in all of the Cr1–Cr3 pairs at 2.47 Å, all of the Cr2–Fe1 pairs at 2.50 Å, all of the Cr2–Fe2 pairs at 2.53 Å and all of the Cr3–Fe1 pairs at 2.54 Å)", "energy_meV_per_magnetic_atom": -27}, {"order": "spins opposed in all of the Cr1–Cr3 pairs at 2.47 Å, none of the Cr2–Fe1 pairs at 2.50 Å, none of the Cr2–Fe2 pairs at 2.53 Å and all of the Cr3–Fe1 pairs at 2.54 Å", "energy_meV_per_magnetic_atom": 0}, {"order": "spins opposed in half of the Cr1–Cr3 pairs at 2.47 Å, all of the Cr2–Fe1 pairs at 2.50 Å, all of the Cr2–Fe2 pairs at 2.53 Å and half of the Cr3–Fe1 pairs at 2.54 Å", "energy_meV_per_magnetic_atom": 0.7}]}, "structure": {"cell": {"a": 8.274, "b": 5.215, "c": 8.739}, "sites": [["Zr", "4c", 0.1904, 0, 0], ["Zr", "4c", 0.3159, 0, 0.3351], ["Cr", "2a", 0, 0, 0.4776], ["Cr", "2b", 0.5, 0, 0.8294], ["Cr", "4d", 0, 0.2535, 0.2384], ["Fe", "4c", 0.253, 0, 0.6644], ["Fe", "4e", 0.5, 0.2466, 0.0791]], "relaxed_in": "r²SCAN", "starting_structure": "a calculated one from the Materials Project"}, "ground_state": {"method": "r²SCAN", "program": "dft", "energy_above_hull_meV_per_atom": 122}, "notes_on_the_results": {"notes": ["By their coarse meshes of k-points, the list's energies can be several meV off.", "Spins are opposed in all of the Cr1–Cr3 pairs at 2.47 Å and in all of the Cr2–Fe1 pairs at 2.50 Å.", "This is the lowest state found from 85 collinear starts. The list's distances and energies, per Cr or Fe atom, are from rougher runs with fewer k-points, on one structure close to the final one. With the two compared states relaxed and with the full k-points, this state lies 11.7 meV per Cr or Fe atom below the state that parallel spins led to. Some spins of a parallel start turned over by themselves, so there is no relaxed parallel state to compare with. The list leaves out further states, from +16.5 up."]}}